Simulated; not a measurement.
{"formula": "Ba2Au3Ga5", "space_group": "Ibam", "property": "relaxed structure and formation energy", "method": {"name": "r²SCAN", "program": "our DFT code", "known_error": "On alloys and other crystals with few anions or none in our tests, it missed measured formation enthalpies by 0.05 eV per atom and volumes by 1.5% on average. Its competing phases and elements may have used any of our builds. Put on one zero, their energies agreed within 0.13 meV per atom in nine of ten, but about one magnetic run in fifty ended in another state."}, "notes": ["A learned potential took the relaxation's first steps, and DFT finished it. No distortion of lower symmetry was looked for, except any that an order of spins or orbitals brings, so the crystal may be unstable against one.", "The values with spin–orbit coupling rest on a further run, with no atom moved. All the others leave it out. In our tests on six compounds, our DFT code and VASP differed by 0.01 eV per atom on average in the coupling's effect on the formation energy.", "The hull is built from a list of measured and predicted phases of these elements, in the same method. Most of those were relaxed by a learned potential and then loosely by DFT, which in a few left the potential's cell as it was.", "In our tests the cohesive energies of 22 transition metals missed by 0.4 eV per atom on average, and a compound carries its elements' errors in proportion.", "The states at the Fermi level are averaged over about 0.1 eV.", "A label such as Au1 counts that element's sites, in the structure's order.", "The formation energy is relative to bcc Ba, fcc Au and α-Ga.", "Our list of phases has no other structure of this formula, so none was compared."], "values": {"formation_energy_eV_per_atom": -0.603, "energy_above_hull_meV_per_atom": 7, "cohesive_energy_eV_per_atom": 3.46, "band_gap_eV": 0.0, "states_at_fermi_level_per_eV_per_atom": 0.45, "unenhanced_sommerfeld_coefficient_mJ_per_K2_per_mol_of_atoms": 1.05, "density_g_per_cm3": 8.91, "volume_Å3_per_atom": 22.62, "magnetic_order": "none", "formation_energy_with_spin_orbit_eV_per_atom": -0.616, "band_gap_with_spin_orbit_eV": 0.0, "states_at_fermi_level_with_spin_orbit_per_eV_per_atom": 0.45, "dimensions_of_bonding": 3, "is_polar": false, "nearest_neighbours_Å": {"Au–Ga": 2.65, "Ga–Ga": 2.65, "Ba–Ga": 3.47}, "neighbours": {"Ba": "10 Ga at 3.47 to 3.54 Å and 6 Au at 3.50 to 3.58 Å", "Au1": "6 Ga (4 at 2.68 and 2 at 3.17 Å), 2 Au at 3.23 Å and 4 Ba at 3.58 Å [distorted cuboctahedron]", "Au2": "5 Ga (2 at 2.65, 2 at 2.66 and 1 at 2.68 Å) and 4 Ba (2 at 3.50, 1 at 3.51 and 1 at 3.53 Å)", "Ga1": "4 Au at 2.65 Å, 4 Ga (2 at 3.23 and 2 at 3.30 Å) and 4 Ba at 3.51 Å", "Ga2": "5 Ga (2 at 2.65, 2 at 3.23 and 1 at 3.30 Å), 3 Au (2 at 2.66 and 1 at 3.17 Å) and 4 Ba at 3.54 Å", "Ga3": "2 Ga at 2.65 Å, 3 Au at 2.68 Å and 4 Ba (1 at 3.47, 2 at 3.49 and 1 at 3.50 Å)"}, "lowest_mixture_of_other_formulas": [{"formula": "BaAuGa3", "space_group": "Cmcm", "share_of_atoms": 0.5, "formation_energy_eV_per_atom": -0.594, "structure_is_by_analogy": true}, {"formula": "BaAu2Ga2", "space_group": "P4/nmm", "share_of_atoms": 0.5, "formation_energy_eV_per_atom": -0.625, "structure_is_by_analogy": true}], "energy_above_that_mixture_meV_per_atom": 7}, "structure": {"cell": {"a": 10.828, "b": 12.939, "c": 6.459}, "sites": [["Ba", "8j", 0.2461, 0.3746, 0], ["Au", "4a", 0, 0, 0.25], ["Au", "8j", 0.1215, 0.6269, 0], ["Ga", "4b", 0.5, 0, 0.25], ["Ga", "8g", 0, 0.2448, 0.25], ["Ga", "8j", 0.1309, 0.1243, 0]], "relaxed_in": "r²SCAN", "before_relaxation": {"source": "a calculated one from the Open Quantum Materials Database", "space_group": "Ibam", "cell": {"a": 10.871, "b": 13.107, "c": 6.556}, "sites": [["Ba", "8j", 0.2456, 0.3746, 0], ["Au", "4a", 0, 0, 0.25], ["Au", "8j", 0.1218, 0.6272, 0], ["Ga", "4b", 0.5, 0, 0.25], ["Ga", "8g", 0, 0.2446, 0.25], ["Ga", "8j", 0.1316, 0.1237, 0]]}}, "notes_on_the_results": {"notes": ["The relaxed crystal is itself among the listed phases, one from OQMD.", "No lower state came from starting with parallel spins."]}, "run_times": {"relaxation_and_ground_state": ["The learned potential PET-MAD, first guess at the structure, which DFT may not use (20 atoms): 11 s on 4 vCPUs (AMD EPYC).", "Our DFT code, r²SCAN single point, 5 runs (20 atoms): from 37 s to 54 s (both of those: 96 k-points, spin-polarised, light settings) on 4 vCPUs, summing to 3.6 min.", "Our DFT code, r²SCAN relaxation (20 atoms, 96 k-points, 5 steps): 56 s on 4 vCPUs (Intel Xeon 6975P-C).", "Our DFT code, r²SCAN single point with band energies (20 atoms, 96 k-points, bands at 117 k-points): 1.7 min on 4 vCPUs (Intel Xeon 6975P-C).", "Our DFT code, r²SCAN single point with density of states (20 atoms, 45 k-points, 360-point k-mesh for the density of states): 2.6 min on 4 vCPUs (Intel Xeon Platinum 8259CL).", "Our DFT code, r²SCAN+SOC single point with density of states (20 atoms, 45 k-points, 360-point k-mesh for the density of states): 53 s on 16 vCPUs (AMD EPYC).", "Together these used 50 vCPU-minutes."]}}